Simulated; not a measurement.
{"material": "PbGeO₃/CaTiO₃ on CaTiO₃(001)", "family": "junctions of perovskite oxides", "design": {"substrate": "CaTiO3", "face": "001", "first": "PbGeO3", "second": "CaTiO3"}, "junction": "PbGeO₃/CaTiO₃ on CaTiO₃(001)", "structure": "perovskite", "substrate": "CaTiO₃", "face": "(001)", "method": {"program": "dft", "version": "0.2.0 for most permittivities and relaxations of superlattices", "settings": "PAW at 520 eV. Each layer is relaxed in r²SCAN as a strained bulk crystal. Its band edges are those of a dielectric-dependent hybrid, which is PBE0 with its share of exact exchange set once to the inverse of the layer's electronic permittivity in r²SCAN. r²SCAN adds the shifts from a finer k-mesh and from spin–orbit coupling. The potentials at the atoms of an r²SCAN superlattice line up the two layers, whose middles are held while the interfaces relax, and the barriers are the mean of its two interfaces'."}, "check_against_measurements": {"summary": "The barrier for holes was compared with five measured junctions (Schafranek et al., 2011; Treske et al., 2015; Baniecki et al., 2017; Kim et al., 2019; Hoffmann et al., 2026), which are too few for a verdict. Two of the five are photoemission values that their authors think 0.3 and 0.4 eV too small, and two more junctions were left out since laboratories disagree. Its mean error was 0.58 eV in a value, more than the measured values' mean size of 0.34 eV, and 0.43 eV in a change between two junctions, which beats predicting no change (0.73 eV) only through one of the five. Two barriers calculated as 1.1 eV were measured as 0.16 and 0.30 eV, and one calculated as −0.54 eV as 0.15 eV. HSE06, which hadn't been chosen beforehand, did better on the same five, with 0.37 eV in a value and 0.16 eV in a change. The barrier for electrons did worse than predicting no change, with a mean error of 1.2 eV on six junctions, whose values were derived from valence offsets and gaps, or from tunnelling fits that their authors call underestimates (Kim et al., 2017 and 2019; Cho et al., 2021). Alloys and the gaps are unchecked.", "properties": {"barrier for holes": {"bar": "missed, with too few cases, an error in a change of 0.43 eV, against a bar of 0.35 and 0.73 for predicting no change, and an error in a value of 0.58 eV, against a bar of 0.17", "least_change_taken_as_resolved": "0.75 eV"}}, "failed": {"barrier for electrons": "an error in a change of 0.83 eV, against a bar of 0.13 and 0.27 for predicting no change"}}, "warnings": "An alloy is one small ordered cell, the interfaces are undoped, and the atoms don't vibrate. Whether a layer could be grown, or would relax its strain, separate or take another structure, is untested. Each bulk layer keeps a centre of inversion, so a ferroelectric is calculated unpolarised. The superlattice's free planes can polarise. In five junctions with a titanate, barring their moves in the plane changed the r²SCAN line-up by up to 0.05 eV. Relaxed in the DFT code's r²SCAN, eleven alloys' lattice constants lay from 0.1% below to 0.8% above the interpolated ones, so an alloy's strains can be out by that much. Two B cations in equal amounts are in rock-salt order, whose gap may be far from a random alloy's. The layers share an AO plane at one interface and a BO₂ plane at the other, and the barriers are the mean of the two. Those planes leave no charge even where the cations' valences differ, so any electron gas is left out.", "definitions": "The barrier for electrons is the second layer's conduction edge less the first's, and that for holes is the first's valence edge less the second's. Of the four methods, the last is the result, and the only one that the check against measurements speaks of. The substrate only sets the lattice in the plane. Strain is positive under tension, against a lattice that in an alloy is interpolated linearly between calculated ones.", "barriers_from_the_first_layer_into_the_second_eV": {"r²SCAN": {"electrons": 1.915, "holes": 0.687}, "HSE06": {"electrons": 2.136, "holes": 0.859}, "dielectric-dependent hybrid": {"electrons": 2.201, "holes": 0.85}, "that hybrid with spin–orbit coupling": {"electrons": 2.226, "holes": 0.846}}, "calculated_alignment": "straddling (type I)", "layers": [{"material": "PbGeO₃", "is_an_ordered_model_of_an_alloy": false, "strains_along_the_cell_vectors_in_the_plane_percent": [-0.55, -0.55], "principal_strains_in_the_plane_percent": [-0.55, -0.55], "strain_along_the_growth_percent": 0.51, "mean_bonds_A": {"Ge–O": 1.916}, "mean_B_O_B_angles_degrees": {"in the plane": 179.7, "across the plane": 179.7}, "electronic_permittivity_r2scan": 6.06, "share_of_exact_exchange": 0.165, "orbitals_of_the_edges_r2scan": {"valence": {"O 2p": 0.606, "Ge 4p": 0.012, "Pb 6s": 0.378}, "conduction": {"O 2s": 0.263, "Ge 4s": 0.733}}, "gap_eV": {"r²SCAN": 0.169, "HSE06": 0.876, "dielectric-dependent hybrid": 0.873, "that hybrid with spin–orbit coupling": 0.847}, "structure_before_relaxing_A": {"symbols": ["O", "O", "O", "O", "O", "O", "O", "O", "O", "O", "O", "O", "Ge", "Ge", "Ge", "Ge", "Pb", "Pb", "Pb", "Pb"], "cell": [[5.401, 0.0, 0.0], [0.0, 5.401, 0.0], [0.0, 0.0, 7.70657]], "positions": [[1.215225, 1.485275, -0.192654], [3.915725, 1.215225, 0.192654], [1.485275, 4.185775, -0.192654], [4.185775, 3.915725, 0.192654], [0.270064, 0.0, 1.926643], [2.430436, 2.7005, 1.926643], [1.215225, 1.485275, 4.045939], [3.915725, 1.215225, 3.660631], [1.485275, 4.185775, 4.045939], [4.185775, 3.915725, 3.660631], [-0.270064, 0.0, 5.779928], [2.970564, 2.7005, 5.779928], [0.0, 0.0, 0.0], [2.7005, 2.7005, 0.0], [0.0, 0.0, 3.853285], [2.7005, 2.7005, 3.853285], [2.7005, 0.0, 1.926643], [0.0, 2.7005, 1.926643], [2.7005, 0.0, 5.779928], [0.0, 2.7005, 5.779928]]}, "structure_after_relaxing_A": {"symbols": ["O", "O", "O", "O", "O", "O", "O", "O", "O", "O", "O", "O", "Ge", "Ge", "Ge", "Ge", "Pb", "Pb", "Pb", "Pb"], "cell": [[5.401, 0.0, 0.0], [0.0, 5.401, 0.0], [0.0, 0.0, 7.720079]], "positions": [[1.348117, 1.352536, 7.716129], [4.048617, 1.347964, 0.00395], [1.352383, 4.053036, 7.716129], [4.052883, 4.048464, 0.00395], [0.005617, -0.000131, 1.93002], [2.694883, 2.700369, 1.93002], [1.348117, 1.352536, 3.863989], [4.048617, 1.347964, 3.85609], [1.352383, 4.053036, 3.863989], [4.052883, 4.048464, 3.85609], [5.395383, 0.000131, 5.790059], [2.706117, 2.700631, 5.790059], [0.0, 0.0, 0.0], [2.7005, 2.7005, 0.0], [0.0, -0.0, 3.860039], [2.7005, 2.7005, 3.860039], [2.700561, 0.000559, 1.93002], [-6.1e-05, 2.701059, 1.93002], [2.700439, -0.000559, 5.790059], [6.1e-05, 2.699941, 5.790059]]}}, {"material": "CaTiO₃", "is_an_ordered_model_of_an_alloy": false, "strains_along_the_cell_vectors_in_the_plane_percent": [0.0, 0.0], "principal_strains_in_the_plane_percent": [0.0, 0.0], "strain_along_the_growth_percent": -0.14, "mean_bonds_A": {"Ti–O": 1.956}, "mean_B_O_B_angles_degrees": {"in the plane": 154.7, "across the plane": 154.8}, "electronic_permittivity_r2scan": 5.64, "share_of_exact_exchange": 0.177, "orbitals_of_the_edges_r2scan": {"valence": {"O 2p": 0.993}, "conduction": {"O 2p": 0.027, "Ti 3d": 0.972}}, "gap_eV": {"r²SCAN": 2.771, "HSE06": 3.871, "dielectric-dependent hybrid": 3.925, "that hybrid with spin–orbit coupling": 3.919}, "structure_before_relaxing_A": {"symbols": ["O", "O", "O", "O", "O", "O", "O", "O", "O", "O", "O", "O", "Ti", "Ti", "Ti", "Ti", "Ca", "Ca", "Ca", "Ca"], "cell": [[5.401, 0.0, 0.0], [0.0, 5.401, 0.0], [0.0, 0.0, 7.638]], "positions": [[1.215225, 1.485275, -0.190954], [3.915725, 1.215225, 0.190954], [1.485275, 4.185775, -0.190954], [4.185775, 3.915725, 0.190954], [0.270044, 0.0, 1.9095], [2.430456, 2.7005, 1.9095], [1.215225, 1.485275, 4.009954], [3.915725, 1.215225, 3.628046], [1.485275, 4.185775, 4.009954], [4.185775, 3.915725, 3.628046], [-0.270044, 0.0, 5.7285], [2.970544, 2.7005, 5.7285], [0.0, 0.0, 0.0], [2.7005, 2.7005, 0.0], [0.0, 0.0, 3.819], [2.7005, 2.7005, 3.819], [2.7005, 0.0, 1.9095], [0.0, 2.7005, 1.9095], [2.7005, 0.0, 5.7285], [0.0, 2.7005, 5.7285]]}, "structure_after_relaxing_A": {"symbols": ["O", "O", "O", "O", "O", "O", "O", "O", "O", "O", "O", "O", "Ti", "Ti", "Ti", "Ti", "Ca", "Ca", "Ca", "Ca"], "cell": [[5.401, 0.0, 0.0], [0.0, 5.401, 0.0], [0.0, 0.0, 7.627405]], "positions": [[1.137895, 1.562641, 7.32156], [3.838395, 1.137859, 0.305845], [1.562605, 4.263141, 7.32156], [4.263105, 3.838359, 0.305845], [0.414265, 0.096946, 1.906851], [2.286235, 2.797446, 1.906851], [1.137895, 1.562641, 4.119547], [3.838395, 1.137859, 3.507858], [1.562605, 4.263141, 4.119547], [4.263105, 3.838359, 3.507858], [4.986735, -0.096946, 5.720554], [3.114765, 2.603554, 5.720554], [0.0, -0.0, -0.0], [2.7005, 2.7005, -0.0], [0.0, 0.0, 3.813702], [2.7005, 2.7005, 3.813702], [2.738738, -0.205912, 1.906851], [-0.038238, 2.494588, 1.906851], [2.662262, 0.205912, 5.720554], [0.038238, 2.906412, 5.720554]]}}], "superlattice": {"thicknesses_A": {"CaTiO₃": 21.0, "PbGeO₃": 25.1}, "atoms_held": [1, 3, 6, 8, 11, 14, 17, 20, 23, 26, 29, 31, 34, 36, 39, 42, 45, 48, 51, 53, 56, 59, 63, 66, 70, 73, 76, 79, 82, 85, 89, 92, 95, 98, 102, 105, 108, 111, 115, 118], "structure_before_relaxing_A": {"symbols": ["O", "O", "O", "O", "O", "O", "O", "O", "O", "O", "O", "O", "O", "O", "O", "O", "O", "O", "O", "O", "O", "O", "O", "O", "O", "O", "O", "O", "O", "O", "O", "O", "O", "Ti", "Ti", "Ti", "Ti", "Ti", "Ti", "Ti", "Ti", "Ti", "Ti", "Ti", "Ca", "Ca", "Ca", "Ca", "Ca", "Ca", "Ca", "Ca", "Ca", "Ca", "Ca", "O", "O", "O", "O", "O", "O", "O", "O", "O", "O", "O", "O", "O", "O", "O", "O", "O", "O", "O", "O", "O", "O", "O", "O", "O", "O", "O", "O", "O", "O", "O", "O", "O", "O", "O", "O", "O", "O", "O", "Ge", "Ge", "Ge", "Ge", "Ge", "Ge", "Ge", "Ge", "Ge", "Ge", "Ge", "Ge", "Ge", "Pb", "Pb", "Pb", "Pb", "Pb", "Pb", "Pb", "Pb", "Pb", "Pb", "Pb", "Pb", "Pb"], "cell": [[5.401, 0.0, 0.0], [0.0, 5.401, 0.0], [0.0, 0.0, 46.06562]], "positions": [[1.137895, 1.562641, 45.759776], [1.137895, 1.562641, 7.32156], [1.137895, 1.562641, 14.948965], [3.838395, 1.137859, 7.93325], [3.838395, 1.137859, 15.560655], [1.562605, 4.263141, 45.759776], [1.562605, 4.263141, 7.32156], [1.562605, 4.263141, 14.948965], [4.263105, 3.838359, 7.93325], [4.263105, 3.838359, 15.560655], [0.414265, 0.096946, 1.906851], [0.414265, 0.096946, 9.534256], [0.414265, 0.096946, 17.161661], [2.286235, 2.797446, 1.906851], [2.286235, 2.797446, 9.534256], [2.286235, 2.797446, 17.161661], [1.137895, 1.562641, 4.119547], [1.137895, 1.562641, 11.746952], [1.137895, 1.562641, 19.374357], [3.838395, 1.137859, 3.507858], [3.838395, 1.137859, 11.135263], [3.838395, 1.137859, 18.762668], [1.562605, 4.263141, 4.119547], [1.562605, 4.263141, 11.746952], [1.562605, 4.263141, 19.374357], [4.263105, 3.838359, 3.507858], [4.263105, 3.838359, 11.135263], [4.263105, 3.838359, 18.762668], [4.986735, 5.304054, 5.720554], [4.986735, 5.304054, 13.347959], [3.114765, 2.603554, 5.720554], [3.114765, 2.603554, 13.347959], [3.114765, 2.603554, 20.975364], [-0.0, -0.0, 0.0], [-0.0, -0.0, 7.627405], [-0.0, -0.0, 15.25481], [2.7005, 2.7005, 7.627405], [2.7005, 2.7005, 15.25481], [-0.0, -0.0, 3.813702], [-0.0, -0.0, 11.441107], [-0.0, -0.0, 19.068512], [2.7005, 2.7005, 3.813702], [2.7005, 2.7005, 11.441107], [2.7005, 2.7005, 19.068512], [2.738738, 5.195088, 1.906851], [2.738738, 5.195088, 9.534256], [2.738738, 5.195088, 17.161661], [5.362762, 2.494588, 1.906851], [5.362762, 2.494588, 9.534256], [5.362762, 2.494588, 17.161661], [2.662262, 0.205912, 5.720554], [2.662262, 0.205912, 13.347959], [0.038238, 2.906412, 5.720554], [0.038238, 2.906412, 13.347959], [0.038238, 2.906412, 20.975364], [1.348117, 1.352536, 22.901434], [1.348117, 1.352536, 30.621513], [1.348117, 1.352536, 38.341592], [4.048617, 1.347964, 22.909334], [4.048617, 1.347964, 30.629413], [4.048617, 1.347964, 38.349492], [4.048617, 1.347964, 0.00395], [1.352383, 4.053036, 22.901434], [1.352383, 4.053036, 30.621513], [1.352383, 4.053036, 38.341592], [4.052883, 4.048464, 22.909334], [4.052883, 4.048464, 30.629413], [4.052883, 4.048464, 38.349492], [4.052883, 4.048464, 0.00395], [0.005617, 5.400869, 24.835404], [0.005617, 5.400869, 32.555483], [0.005617, 5.400869, 40.275562], [2.694883, 2.700369, 24.835404], [2.694883, 2.700369, 32.555483], [2.694883, 2.700369, 40.275562], [1.348117, 1.352536, 26.769373], [1.348117, 1.352536, 34.489452], [1.348117, 1.352536, 42.209531], [4.048617, 1.347964, 26.761474], [4.048617, 1.347964, 34.481553], [4.048617, 1.347964, 42.201632], [1.352383, 4.053036, 26.769373], [1.352383, 4.053036, 34.489452], [1.352383, 4.053036, 42.209531], [4.052883, 4.048464, 26.761474], [4.052883, 4.048464, 34.481553], [4.052883, 4.048464, 42.201632], [5.395383, 0.000131, 20.975364], [5.395383, 0.000131, 28.695443], [5.395383, 0.000131, 36.415522], [5.395383, 0.000131, 44.135601], [2.706117, 2.700631, 28.695443], [2.706117, 2.700631, 36.415522], [2.706117, 2.700631, 44.135601], [0.0, -0.0, 22.905384], [0.0, -0.0, 30.625463], [0.0, -0.0, 38.345542], [2.7005, 2.7005, 22.905384], [2.7005, 2.7005, 30.625463], [2.7005, 2.7005, 38.345542], [2.7005, 2.7005, 0.0], [0.0, -0.0, 26.765423], [0.0, -0.0, 34.485502], [0.0, -0.0, 42.205581], [2.7005, 2.7005, 26.765423], [2.7005, 2.7005, 34.485502], [2.7005, 2.7005, 42.205581], [2.700561, 0.000559, 24.835404], [2.700561, 0.000559, 32.555483], [2.700561, 0.000559, 40.275562], [5.400939, 2.701059, 24.835404], [5.400939, 2.701059, 32.555483], [5.400939, 2.701059, 40.275562], [2.700439, 5.400441, 20.975364], [2.700439, 5.400441, 28.695443], [2.700439, 5.400441, 36.415522], [2.700439, 5.400441, 44.135601], [6.1e-05, 2.699941, 28.695443], [6.1e-05, 2.699941, 36.415522], [6.1e-05, 2.699941, 44.135601]]}, "structure_after_relaxing_A": {"symbols": ["O", "O", "O", "O", "O", "O", "O", "O", "O", "O", "O", "O", "O", "O", "O", "O", "O", "O", "O", "O", "O", "O", "O", "O", "O", "O", "O", "O", "O", "O", "O", "O", "O", "Ti", "Ti", "Ti", "Ti", "Ti", "Ti", "Ti", "Ti", "Ti", "Ti", "Ti", "Ca", "Ca", "Ca", "Ca", "Ca", "Ca", "Ca", "Ca", "Ca", "Ca", "Ca", "O", "O", "O", "O", "O", "O", "O", "O", "O", "O", "O", "O", "O", "O", "O", "O", "O", "O", "O", "O", "O", "O", "O", "O", "O", "O", "O", "O", "O", "O", "O", "O", "O", "O", "O", "O", "O", "O", "O", "Ge", "Ge", "Ge", "Ge", "Ge", "Ge", "Ge", "Ge", "Ge", "Ge", "Ge", "Ge", "Ge", "Pb", "Pb", "Pb", "Pb", "Pb", "Pb", "Pb", "Pb", "Pb", "Pb", "Pb", "Pb", "Pb"], "cell": [[5.401, 0.0, 0.0], [0.0, 5.401, 0.0], [0.0, 0.0, 46.06562]], "positions": [[1.27646, 1.458636, 45.978772], [1.137895, 1.562641, 7.32156], [1.129375, 1.560137, 14.944455], [3.838395, 1.137859, 7.93325], [3.820227, 1.117247, 15.534512], [1.453523, 4.11065, 45.982516], [1.562605, 4.263141, 7.32156], [1.565672, 4.262404, 14.964833], [4.263105, 3.838359, 7.93325], [4.26791, 3.824091, 15.561249], [0.306805, 0.04612, 1.91711], [0.414265, 0.096946, 9.534256], [0.365379, 0.122231, 17.158128], [2.371518, 2.750357, 1.907834], [2.286235, 2.797446, 9.534256], [2.319916, 2.757282, 17.154534], [1.107967, 1.551909, 4.093473], [1.137895, 1.562641, 11.746952], [1.049351, 1.659918, 19.302878], [3.797928, 1.073139, 3.556443], [3.838395, 1.137859, 11.135263], [3.816557, 1.166247, 18.803876], [1.581938, 4.255034, 4.09515], [1.562605, 4.263141, 11.746952], [1.575971, 4.305502, 19.161338], [4.299488, 3.775952, 3.554665], [4.263105, 3.838359, 11.135263], [4.257371, 3.867687, 18.848231], [4.987151, 5.29398, 5.728152], [4.986735, 5.304054, 13.347959], [3.105187, 2.594904, 5.721906], [3.114765, 2.603554, 13.347959], [2.913674, 2.744716, 21.042564], [0.031149, -0.02847, 0.047303], [0.0, 0.0, 7.627405], [-0.013797, 0.015393, 15.247729], [2.7005, 2.7005, 7.627405], [2.703097, 2.704867, 15.24725], [-0.035178, 0.059944, 3.845378], [0.0, 0.0, 11.441107], [0.017253, -0.071003, 19.050787], [2.728779, 2.76175, 3.815444], [2.7005, 2.7005, 11.441107], [2.630666, 2.615517, 19.057527], [2.695142, 5.282921, 1.865098], [2.738738, 5.195088, 9.534256], [2.723222, 5.181343, 17.158987], [5.396696, 2.575285, 1.862832], [5.362762, 2.494588, 9.534256], [5.351997, 2.501518, 17.201204], [2.652531, 0.221375, 5.710431], [2.662262, 0.205912, 13.347959], [0.041727, 2.917424, 5.711409], [0.038238, 2.906412, 13.347959], [-0.038844, 2.718557, 21.125119], [1.353324, 1.359216, 22.791155], [1.348117, 1.352536, 30.621513], [1.3488, 1.35164, 38.323738], [4.121349, 1.413468, 22.954132], [4.048617, 1.347964, 30.629413], [4.053114, 1.349932, 38.358664], [3.931743, 1.289718, 0.241681], [1.302801, 3.993763, 22.814622], [1.352383, 4.053036, 30.621513], [1.352293, 4.054341, 38.323779], [4.037485, 4.074157, 23.01395], [4.052883, 4.048464, 30.629413], [4.053895, 4.051998, 38.358742], [4.094604, 3.941119, 0.238062], [0.075558, 5.419524, 24.84436], [0.005617, 5.400869, 32.555483], [0.04398, 5.404343, 40.271873], [2.642911, 2.686365, 24.845642], [2.694883, 2.700369, 32.555483], [2.662647, 2.703356, 40.260962], [1.35446, 1.352148, 26.810145], [1.348117, 1.352536, 34.489452], [1.367783, 1.349499, 42.251289], [4.048737, 1.344348, 26.746051], [4.048617, 1.347964, 34.481553], [4.065519, 1.370777, 42.14375], [1.36383, 4.06125, 26.79363], [1.352383, 4.053036, 34.489452], [1.353403, 4.043382, 42.250788], [4.053478, 4.05516, 26.733078], [4.052883, 4.048464, 34.481553], [4.036938, 4.062949, 42.142835], [5.27476, -0.067823, 21.046252], [5.382343, -0.003622, 28.699102], [5.395383, 0.000131, 36.415522], [5.312405, 0.007635, 44.075271], [2.724597, 2.70595, 28.698499], [2.706117, 2.700631, 36.415522], [2.82021, 2.704923, 44.132824], [-0.005252, 0.001895, 22.913433], [0.0, 0.0, 30.625463], [0.005156, -7.4e-05, 38.339313], [2.715843, 2.699385, 22.910593], [2.7005, 2.7005, 30.625463], [2.69766, 2.700603, 38.343849], [2.687998, 2.679319, 0.049053], [0.01285, 0.003316, 26.770728], [0.0, 0.0, 34.485502], [-0.009233, -0.002715, 42.195215], [2.697484, 2.699574, 26.769732], [2.7005, 2.7005, 34.485502], [2.716102, 2.70067, 42.200971], [2.715368, -0.00168, 24.868045], [2.700561, 0.000559, 32.555483], [2.703171, -0.002424, 40.262562], [5.400729, 2.703069, 24.832227], [5.400939, 2.701059, 32.555483], [5.401506, 2.697239, 40.261109], [2.697826, 5.377634, 21.042766], [2.704969, 5.400885, 28.700657], [2.700439, 5.400441, 36.415522], [2.693017, 5.394549, 44.098695], [0.000699, 2.701585, 28.700972], [6.1e-05, 2.699941, 36.415522], [0.012203, 2.680979, 44.095403]]}}, "run_times": ["r²SCAN relaxation of a strained layer in the DFT code, 4 runs (20 atoms): 32 to 56 s each on 16 vCPUs (Intel Xeon).", "r²SCAN bands and permittivity of a strained layer in the DFT code, 2 runs (20 atoms): 56 to 62 s each on 16 vCPUs (AMD EPYC).", "r²SCAN, HSE06, dielectric-dependent hybrid and spin–orbit levels of a strained layer in the DFT code, 2 runs (20 atoms): 134 to 162 s each on 16 vCPUs (AMD EPYC, Intel Xeon).", "r²SCAN relaxation of the superlattice (120 atoms): 280 s on 16 vCPUs (AMD EPYC)."]}